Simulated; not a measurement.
{"formula": "Sr2F5", "space_group": "Ibam", "property": "magnetic ground state among collinear orders", "method": {"name": "r²SCAN", "program": "dft", "known_error": "On oxides and halides that come out as metals without a U in our tests, it told rightly whether a magnet has a net moment or is an antiferromagnet in 25 of 44, and gave moments to 32 of 38 that have no magnetic order. Its competing phases and elements may have used one too. Put on one zero, their energies agreed within 0.13 meV per atom in nine of ten, but about one magnetic run in fifty ended in another state."}, "notes": ["The moments are spins alone, and a site's is that within a sphere whose radius is about 0.4 of its atom's shortest bond.", "A label such as F1 counts that element's sites, in the structure's order.", "Without a U, r²SCAN can turn an insulating oxide or halide with moments into a metal.", "r²SCAN can give a metal moments that are too large, or that the real one lacks, and can choose the wrong order."], "caution": "Some of these results are doubtful; see the notes after them.", "structure": {"cell": {"a": 6.52, "b": 12.836, "c": 4.68}, "sites": [["Sr", "8j", 0.2294, 0.3831, 0], ["F", "4a", 0, 0, 0.25], ["F", "8g", 0, 0.2337, 0.25], ["F", "8j", 0.1442, 0.5771, 0]], "relaxed_in": "r²SCAN", "starting_structure": "a calculated one from the Alexandria database"}, "values": {"magnetic_order": "ferromagnetic", "kind_of_order_is_decided_in_this_method": false, "net_moment_μB_per_formula_unit": 1.0, "magnetisation_T": 0.12, "site_moments_μB": {"F1": 0.35, "F2": 0.33}, "spin_polarisation_at_fermi_level_percent": -100, "whole_band_gap_of_the_insulating_spin_eV": 8.64, "list_of_orders": [{"order": "parallel spins", "energy_meV_per_magnetic_atom": 0}, {"order": "spins opposed in all of the F1–F2 pairs at 3.00 Å and all of the F2–F2 pairs at 3.29 Å", "energy_meV_per_magnetic_atom": 0.2}, {"order": "spins opposed in all of the F1–F2 pairs at 3.00 Å and none of the F2–F2 pairs at 3.29 Å", "energy_meV_per_magnetic_atom": 0.3}]}, "ground_state": {"method": "r²SCAN", "program": "dft", "energy_above_hull_meV_per_atom": 32}, "notes_on_the_results": {"notes": ["By their coarse meshes of k-points, the list's energies can be several meV off.", "The polarisation is averaged over about 0.1 eV, and is negative since it favours the minority spin.", "The magnetic order is undecided, since the lowest states are too close to rank with confidence. One of them has opposed spins and no net moment, and the values are for another.", "This is the lowest state found from 26 collinear starts. The list's distances and energies, per magnetic atom, are from rougher runs with fewer k-points, on the structure relaxed from parallel spins. With the full k-points, and relaxed only where that promised a gain, the best other state lies 0.1 meV per magnetic atom higher. The list leaves out further states, from +0.3 up. The atoms that count as magnetic here are 3/5 of the F.", "It is a half-metal, with its gap in the majority spin."]}}